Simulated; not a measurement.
{"material": "amorphous As₃₀Ge₂₆Te₄₄", "nominal_atomic_percent": {"As": 30.0, "Ge": 26.0, "Te": 44.0}, "how_its_cells_were_made": "A learned potential (a NEP) cooled 6 melts of about 100 atoms (starting temperature 1200 K) at 0.7 K/ps, under 0.3 GPa, and another, PET-MAD, annealed them. VASP, in r²SCAN+rVV10 without spin, then relaxed each glass's atoms and volume at 0 K. The melts were cooled under a load, which was chosen to bring six trial glasses near their measured densities. So fast a quench leaves more disorder than a real glass has, and the composition may really crystallise or unmix.", "cell": "Number 1 of 6. One cell's values scatter about the glass's.", "atoms_in_the_cell": {"As": 30, "Ge": 26, "Te": 44}, "structure": {"method": "A learned potential's quench, last relaxed in r²SCAN+rVV10 by our DFT code.", "cubic_cell_side_angstrom": 14.575, "positions_angstrom": {"As": [[12.03, 4.43, 11.54], [13.8, 0.06, 3.32], [9.82, 4.29, 12.61], [13.6, 1.86, 9.96], [6.78, 3.11, 2.09], [6.69, 14.21, 3.24], [1.26, 2.66, 4.49], [1.47, 2.12, 6.89], [0.94, 0.33, 13.76], [8.61, 7.91, 13.79], [9.06, 13.58, 3.7], [4.45, 3.22, 3.05], [13.34, 2.45, 3.95], [0.15, 13.37, 12.01], [13.86, 6.83, 9.41], [13.69, 6.68, 4.24], [1.62, 8.03, 2.75], [12.22, 13.73, 11.97], [6.55, 10.88, 0.46], [1.27, 14.23, 6.37], [8.54, 9.55, 1.09], [9.76, 1.82, 12.74], [11.02, 7.35, 14.14], [12.16, 6.86, 11.17], [12.92, 9.04, 4.68], [1.65, 0.24, 3.96], [6.72, 0.83, 1.03], [12.0, 1.8, 5.96], [12.06, 1.17, 13.4], [11.89, 0.08, 9.7]], "Ge": [[9.74, 6.85, 3.8], [4.14, 13.27, 9.67], [1.98, 8.72, 9.07], [6.31, 11.79, 2.78], [13.73, 2.56, 7.59], [10.02, 11.1, 14.47], [1.48, 8.78, 6.57], [13.75, 10.04, 0.54], [8.13, 6.03, 0.74], [9.77, 9.87, 10.53], [6.3, 4.98, 9.57], [7.66, 1.49, 9.38], [0.41, 2.7, 13.0], [7.08, 1.91, 5.33], [5.95, 8.85, 9.98], [3.84, 9.12, 2.91], [5.93, 10.04, 6.28], [13.47, 5.08, 7.68], [3.27, 0.02, 13.03], [1.88, 5.06, 0.49], [8.0, 11.92, 7.4], [2.94, 6.61, 10.01], [9.98, 1.55, 10.29], [2.58, 9.96, 12.66], [10.84, 14.36, 0.5], [11.96, 5.88, 5.86]], "Te": [[11.52, 9.96, 12.62], [7.23, 8.07, 7.87], [0.86, 5.42, 11.06], [4.1, 0.77, 0.81], [3.62, 1.46, 10.66], [7.36, 10.52, 11.41], [9.91, 7.34, 9.83], [3.83, 11.63, 3.46], [3.91, 4.86, 8.37], [4.72, 7.89, 5.06], [0.5, 9.91, 10.85], [12.6, 13.85, 5.57], [2.95, 3.93, 13.0], [1.24, 7.64, 0.15], [3.77, 13.36, 6.82], [6.41, 4.36, 14.41], [10.41, 11.57, 8.69], [6.19, 2.6, 11.31], [8.8, 13.26, 13.74], [10.48, 4.69, 0.57], [10.6, 3.93, 9.33], [5.38, 4.25, 5.27], [6.93, 13.54, 9.58], [4.1, 10.32, 8.9], [3.69, 5.59, 2.28], [5.02, 6.99, 11.62], [10.31, 4.38, 4.49], [11.85, 12.11, 1.5], [13.61, 9.64, 7.09], [0.94, 6.05, 6.1], [8.86, 14.26, 6.27], [11.47, 8.11, 2.1], [0.19, 10.25, 3.12], [4.65, 1.59, 6.34], [1.37, 11.4, 0.01], [7.88, 3.38, 7.55], [4.99, 8.78, 0.56], [7.27, 6.84, 3.08], [10.23, 7.85, 6.16], [10.14, 1.23, 2.53], [14.47, 3.54, 1.01], [8.03, 10.59, 4.41], [4.25, 12.25, 12.54], [0.86, 14.54, 9.73]]}}, "density": {"method": "The volume that VASP's r²SCAN+rVV10 gave after the learned potential's quench.", "known_error": "It was about 4% under the measured density in 32 chalcogenide glasses and films.", "g_per_cm3": 5.23}, "thermal_conductivity": {"method": "Calculated by the harmonic theory of Allen and Feldman, in r²SCAN+rVV10 without spin, by our plane-wave PAW DFT code. That relaxed the cell's atoms again at its volume, to 0.003 eV/Å, and found its force constants by perturbation theory, at 300 eV and Γ. They were interpolated to 4×4×4 wavevectors, with the long-ranged forces of the Born charges. A mode's diffusivity sums its couplings to the others by the heat flux, and we gave that sum's delta function a Gaussian's standard deviation of 0.35 meV, which is four spacings of the lower half of the modes. The modes have Bose–Einstein statistics, and the structure is frozen at every temperature. Anharmonicity, the long free paths of sound waves, any electrons' heat and a film's interfaces are left out.", "known_error": "It usually reads low, and it failed its check on changes. For about 35 chalcogenide glasses and films at room temperature, it gave a median of about 0.75 of the measured value, and 0.6 to 1.15 for eight in ten. Most bulk selenides read about 0.7, as did Ge₂Sb₂Te₅, the best-measured film, while one laboratory's films and two Te-rich glasses mostly read high. It followed the changes among bulk Ge–Ga–Se glasses, but among like tellurides it did worse than assuming none. Other temperatures are unchecked, and many such glasses soften or crystallise below 600 K.", "at_300_k_w_per_m_k": 0.147, "along_x_y_and_z_at_300_k_w_per_m_k": [0.145, 0.145, 0.15], "by_temperature_w_per_m_k": {"100 K": 0.136, "150 K": 0.142, "200 K": 0.145, "250 K": 0.146, "300 K": 0.147, "400 K": 0.148, "500 K": 0.148, "600 K": 0.148}}, "dielectric_response": {"method": "Perturbation theory in r²SCAN+rVV10 by our DFT code, on one shifted k-point, with the ions' part from the harmonic modes at Γ. One soft mode can dominate that part in a cell.", "known_error": "These weren't checked against measurements, and defect levels in a quenched cell's gap can inflate them. In 99 chalcogenide cells the electronic constant was a median 6% above that of a method in VASP, and the static one 9%. In this cell, the program warned that the k-points may be too few for this response.", "electronic_dielectric_constant": 16.2, "static_dielectric_constant": 23.9, "mean_born_charges_e": {"As": 0.32, "Ge": 2.0, "Te": -1.4}}, "run_times": ["r²SCAN+rVV10 relaxation, perturbation theory with a field and Allen–Feldman sums in our DFT code (100 atoms): 1,072 s on 16 vCPUs (AMD EPYC)."]}